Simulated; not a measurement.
{"formula": "Zr4CuC2N", "space_group": "R-3m", "property": "orbital make-up of the electronic states", "method": {"name": "r²SCAN, with Löwdin's projections of the states", "program": "our DFT code", "known_error": "In our tests on 61 crystals, our DFT code and VASP agreed within 0.05 eV on a centre and 1 point on a share nine times in ten, but another choice of orbitals often changes a share by 10 to 60% of itself, and typically moves a centre by 0.1 eV, or by 0.3 for an early metal's d and 0.7 for a metal's p."}, "notes": ["Our DFT code projects the states on free atoms' orbitals, made orthogonal by Löwdin's method, and our own script averages over energy, so counts and shares are approximate.", "A shell's centre is the mean energy of the middle 80% of its filled states, over all its element's atoms, and its marks are the means around their 10% and 90% points. Its count includes its share of the bonds, so a formally empty shell has one too.", "What a shell has below the lowest energy that is counted, as in the 2s bands of N, O and F, is left out, so its count can be short.", "Energies are from the Fermi level, and states are counted down to −12 eV. A shell may have gaps between its marks, so its centre is a mean and needn't be a level. Weight in a distant band can pull a mark far out, and the centre too.", "Densities of states are of both spins, and are converged to about 5%, except beside narrow peaks and in dips. Those at the Fermi level are averaged over about 0.1 eV, so beside a steep edge they take in its tail.", "The rest of the states lies in shells that aren't named, such as most elements' outer s, or in no orbital, as between the atoms. Most metals' empty p shells aren't projected on, so their neighbours' counts and shares take in part of that weight."], "values": {"filled_shells": {"Zr 4d": {"electrons_per_atom": 2.8, "centre_eV": -3.01, "lower_mark_eV": -7.2, "upper_mark_eV": -0.4}, "Cu 3d": {"electrons_per_atom": 9.7, "centre_eV": -3.04, "lower_mark_eV": -3.6, "upper_mark_eV": -2.3}, "C 2p": {"electrons_per_atom": 3.3, "centre_eV": -3.12, "lower_mark_eV": -4.6, "upper_mark_eV": -2.1}, "N 2p": {"electrons_per_atom": 4.2, "centre_eV": -4.58, "lower_mark_eV": -5.7, "upper_mark_eV": -2.7}}, "states_at_the_fermi_level_per_eV_per_atom": 0.5, "mean_states_per_eV_per_atom_in_ranges_from_the_fermi_level": {"−1.5 to 0 eV": 0.35, "−0.3 to 0 eV": 0.57, "0 to 0.3 eV": 0.44, "0 to 1.5 eV": 0.34}, "shares_at_the_fermi_level_percent": {"Zr 4d": 71, "C 2p": 7, "N 2p": 6, "Cu 3d": 5, "the rest": 11}, "states_at_the_fermi_level_per_eV_per_atom_of_its_element": {"Zr 4d": 0.72, "Cu 3d": 0.21, "C 2p": 0.13, "N 2p": 0.22}}, "structure": {"cell": {"a": 3.318, "c": 35.743}, "sites": [["Zr", "6c", 0, 0, 0.1291], ["Zr", "6c", 0, 0, 0.3891], ["Cu", "3a", 0, 0, 0], ["C", "6c", 0, 0, 0.2419], ["N", "3b", 0, 0, 0.5]], "relaxed_in": "r²SCAN", "starting_structure": "a calculated one, made by putting other elements into a structure from the Materials Project or the Crystallography Open Database and relaxing it with the learned potential PET-OMat"}, "ground_state": {"method": "r²SCAN", "program": "our DFT code", "energy_above_hull_meV_per_atom": 90, "magnetic_order": "none"}, "notes_on_the_results": {"notes": ["Within 1.5 eV of the Fermi level the density of states, per eV and atom and averaged over about 0.1 eV, is highest (0.68) at +1.20 eV. It stays above half of that from +1.07 to +1.48 eV. Within 1.5 eV of the Fermi level it is lowest (0.15) at −1.10 eV."]}, "run_times": {"this_property": ["Our DFT code, r²SCAN single point with density of states (8 atoms, 12×12×12 k-mesh, 23×23×23 k-mesh for the density of states): 41 s on 16 vCPUs (AMD EPYC)."]}}